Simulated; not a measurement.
{"formula": "CaLaCuTeS2", "space_group": "Cmcm", "property": "band gap", "method": {"name": "HSE06, without phonons or spin–orbit coupling, but for the values that name the coupling", "program": "dft", "known_error": "In our tests on 80 compounds of Cu or Ag, HSE06 missed the measured gap by 0.35 eV on average, and was usually too narrow."}, "notes": ["The change that spin–orbit coupling makes to the gap is from HSE06 made self-consistent with it.", "Coordinates of k are in the reciprocal axes of the conventional cell."], "structure": {"cell": {"a": 4.044, "b": 13.426, "c": 11.54}, "sites": [["Ca", "4c", 0, 0.2093, 0.25], ["La", "4a", 0, 0, 0], ["Cu", "4c", 0, 0.519, 0.25], ["Te", "4c", 0, 0.8939, 0.25], ["S", "8f", 0, 0.3719, 0.5949]], "relaxed_in": "r²SCAN+rVV10", "starting_structure": "a calculated one from the Open Quantum Materials Database"}, "values": {"band_gap_eV": 1.46, "gap_type": "direct", "valence_top_at": "zone-boundary point k = (0, 1, 0)", "conduction_bottom_at": "zone-boundary point k = (0, 1, 0)", "least_direct_gap_eV": 1.46, "band_gap_with_spin_orbit_eV": 1.4, "least_direct_gap_with_spin_orbit_eV": 1.4}, "ground_state": {"method": "r²SCAN+rVV10", "program": "dft", "energy_above_hull_meV_per_atom": 125, "band_gap_eV": 1.03, "band_gap_with_spin_orbit_eV": 1.0, "magnetic_order": "none"}, "run_times": {"this_property": ["HSE06 single point with band energies (12 atoms, 81 k-points, bands at 3 k-points): 35 s on 16 vCPUs (AMD EPYC).", "HSE06 single point (12 atoms, 12 k-points): 10 s on 16 vCPUs (AMD EPYC).", "HSE06+SOC single point (12 atoms, 12 k-points): 42 s on 16 vCPUs (AMD EPYC).", "Together these used 23 vCPU-minutes."]}}